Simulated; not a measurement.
{"formula": "K3AgF7", "space_group": "Cm", "property": "electric field gradients and quadrupole couplings", "method": {"name": "r²SCAN", "program": "dft", "known_error": "In our tests on 74 crystals, none a known magnet or with a U, 83 quadrupole couplings lay typically 10% from the measured ones, but small ones can be far off, and in four salts with nearly degenerate d orbitals Fe's Mössbauer splittings were mostly 1.6 to 3 times too large."}, "notes": ["The gradients are for atoms at rest. Vzz is the tensor's principal value of largest size. A coupling is the size of eQVzz/h, for the isotope's tabulated quadrupole moment Q (Stone, IAEA, INDC(NDS)-0833, 2021). A site's number counts its element's sites in the structure's order.", "The gradients are those of the magnetic state, whose order, uneven filling of the orbitals or slight distortion can give a site a gradient or an asymmetry that the structure's symmetry forbids. Where it makes a site's atoms differ, the largest is given. An NQR line leaves out the hyperfine field of that order, which would split it.", "The remaining notes are on the crystal's structure and ground state.", "r²SCAN can choose the wrong magnetic order, or give one to a crystal that really has none."], "caution": "The crystal's structure or ground state is in some doubt; see the notes after the results.", "structure": {"cell": {"a": 7.235, "b": 7.674, "c": 7.046, "beta": 108.97}, "sites": [["K", "2a", 0, 0, 0], ["K", "4b", 0.1108, 0.2631, 0.549], ["Ag", "2a", 0.4976, 0, 0.0626], ["F", "2a", 0.3763, 0, 0.3029], ["F", "2a", 0.6071, 0, 0.8208], ["F", "2a", 0.9078, 0, 0.6146], ["F", "4b", 0.1755, 0.3208, 0.2029], ["F", "4b", 0.3177, 0.1765, 0.9188]], "relaxed_in": "r²SCAN", "starting_structure": "a calculated one from the Alexandria database"}, "values": {"sites": {"K1": {"Vzz_1e21_V_per_m2": -1.58, "asymmetry": 0.67, "Vzz_axis": "towards a neighbouring F", "isotope": "39K", "quadrupole_coupling_size_MHz": 2.3, "highest_NQR_line_MHz": 1.24}, "K2": {"Vzz_1e21_V_per_m2": 3.29, "asymmetry": 0.7, "Vzz_axis": "at 86° to its shortest bond (to F)", "isotope": "39K", "quadrupole_coupling_size_MHz": 4.8, "highest_NQR_line_MHz": 2.58}, "Ag": {"Vzz_1e21_V_per_m2": -16.0, "asymmetry": 0.02}, "F1": {"Vzz_1e21_V_per_m2": 15.2, "asymmetry": 0.03}, "F2": {"Vzz_1e21_V_per_m2": 16.7, "asymmetry": 0.03}, "F3": {"Vzz_1e21_V_per_m2": -1.44, "asymmetry": 0.36}, "F4": {"Vzz_1e21_V_per_m2": 24.4, "asymmetry": 0.07}, "F5": {"Vzz_1e21_V_per_m2": 23.4, "asymmetry": 0.06}}}, "ground_state": {"method": "r²SCAN", "program": "dft", "energy_above_hull_meV_per_atom": 43, "magnetic_order": "ferromagnetic", "kind_of_order_is_decided_in_this_method": false}, "notes_on_the_results": {"notes": ["The remaining notes are on the crystal's structure and ground state.", "The crystal's relaxation moved far from the starting structure.", "The magnetic order is undecided, since the lowest states are too close to rank with confidence.", "Without a U, the gap in r²SCAN of a compound with moments on an open d shell can be several times too narrow."]}, "run_times": {"this_property": ["r²SCAN single point with electric field gradients (11 atoms, 240 k-points, spin-polarised): 15 s on 16 vCPUs (AMD EPYC)."]}}